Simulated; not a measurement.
{"formula": "Ag2In2GeSe6", "space_group": "Cc", "property": "relaxed structure and ground state", "method": {"name": "rev-vdW-DF2", "program": "VASP 6.6.1", "in_general": "The crystal is relaxed with density functional theory in VASP, a plane-wave PAW code, using rev-vdW-DF2, a nonlocal van der Waals functional, with spin. DFT starts from a learned potential's guess (PET-MAD or PET-OMat) where that lies near the starting structure, and from the starting structure too where the guess goes far. A few collinear magnetic orders are tried wherever a moment survives, and the relaxation keeps the starting symmetry unless such an order lowers it. All this is at 0 K, for perfectly ordered crystals, without zero-point energy, spin–orbit coupling or a Hubbard U. VASP gives the energies, forces and stresses, and our own optimiser moves the atoms and the cell, with the stress corrected for the finite cutoff."}, "values": {"volume_Å3_per_atom": 26.42, "density_g_per_cm3": 5.67, "formation_energy_eV_per_atom": -0.323, "band_gap_eV": 0.26, "least_direct_gap_eV": 0.26, "magnetic_order": "none"}, "structure": {"cell": {"a": 12.816, "b": 7.566, "c": 12.753, "beta": 109.94}, "sites": [["Ag", "4a", 0, 0.0901, 0], ["Ag", "4a", 0.2085, 0.2879, 0.6749], ["In", "4a", 0.0256, 0.4023, 0.3148], ["In", "4a", 0.3408, 0.0631, 0.0122], ["Ge", "4a", 0.2759, 0.2373, 0.2528], ["Se", "4a", 0.0165, 0.2604, 0.5011], ["Se", "4a", 0.1934, 0.0067, 0.8093], ["Se", "4a", 0.1945, 0.2688, 0.0574], ["Se", "4a", 0.2352, 0.4865, 0.3455], ["Se", "4a", 0.3945, 0.238, 0.6244], ["Se", "4a", 0.4701, 0.2448, 0.2947]], "relaxed_in": "rev-vdW-DF2", "starting_structure": "a measured one from the Crystallography Open Database", "before_relaxation": {"space_group": "Cc", "cell": {"a": 12.692, "b": 7.492, "c": 12.644, "beta": 109.5}, "sites": [["Ag", "4a", 0, 0.089, 0], ["Ag", "4a", 0.2027, 0.2947, 0.6597], ["In", "4a", 0.0205, 0.408, 0.3071], ["In", "4a", 0.3399, 0.0632, 0.0055], ["Ge", "4a", 0.2725, 0.2355, 0.2483], ["Se", "4a", 0.0091, 0.2639, 0.4894], ["Se", "4a", 0.1941, 0.0089, 0.8058], ["Se", "4a", 0.1966, 0.2661, 0.0553], ["Se", "4a", 0.2254, 0.4864, 0.3328], ["Se", "4a", 0.3925, 0.23, 0.62], ["Se", "4a", 0.4647, 0.2465, 0.294]]}}, "measured": ["Measured at an unlisted temperature: a = 12.692 Å, b = 7.492 Å, c = 12.644 Å and β = 109.50° (Krykhovets et al., Journal of Alloys and Compounds, 1999; COD 1509808). The relaxed volume is 2.6% larger. In the measured cell, the relaxed fractional coordinates put every atom within 0.12 Å of its measured place."], "notes_on_the_results": {"notes": ["Relaxed Ag₂In₂GeSe₆: space group Cc, 22 atoms in the primitive cell, 26.42 Å³ per atom, 5.67 g/cm³", "Neighbours: Ag1 has 5 Se (4 at 2.66 to 2.81 and 1 at 3.34 Å) [distorted AgSe₅ trigonal bipyramid; 1 more Se at 3.95 Å]. Ag2 has 4 Se (1 at 2.69, 2 at 2.70 and 1 at 2.78 Å) [AgSe₄, with angles of 90 to 123°]. In1 and In2 have 4 Se at 2.65 to 2.68 Å [InSe₄, with angles of 89 to 122°]. Ge has 4 Se (3 at 2.36 and 1 at 2.38 Å) [GeSe₄ tetrahedron, angles 105 to 120°]. Se1 and Se5 have 2 In at 2.65 to 2.66 Å and 2 Ag at 2.66 to 2.74 Å. Se2, Se3 and Se6 have 1 Ge at 2.36 Å, 1 In at 2.65 to 2.68 Å and 1 Ag at 2.71 to 2.81 Å. Se4 has 1 Ge at 2.38 Å, 1 In at 2.66 Å and 2 Ag at 2.69 and 3.34 Å. The shortest In–Ge distance is 3.68 Å, Ag–Ge 3.70 Å and In–In 3.97 Å.", "Formation energy: −0.323 eV per atom, from fcc Ag (space group Fm-3m), tetragonal In (space group I4/mmm), Ge (space group Fd-3m) and trigonal Se (space group P3_121).", "Magnetism: no moments survive from a start with parallel spins.", "Band gap (rev-vdW-DF2): 0.26 eV, direct, at Γ."]}, "run_times": {"this_calculation": ["The learned potential PET-MAD, first guess at the structure, which DFT may not use (22 atoms): 12 s on 4 vCPUs (Intel Xeon).", "VASP, rev-vdW-DF2 single point, 2 runs (22 atoms): 3.2 min (15 k-points, spin-polarised, light settings) and 4.0 min (32 k-points) on 32 vCPUs (Intel Xeon).", "The learned potential PET-OMat, finite-difference Hessian to precondition DFT's relaxation (22 atoms): 13 s on 4 vCPUs (AMD EPYC).", "VASP, rev-vdW-DF2 relaxation (22 atoms, 18 k-points, 4 steps): 8.9 min on 32 vCPUs (Intel Xeon).", "VASP, rev-vdW-DF2 single point with band energies (22 atoms, 32 k-points, bands at 91 k-points): 18 min on 32 vCPUs (Intel Xeon).", "Together these used 18 vCPU-hours."]}}